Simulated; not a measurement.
{"step": "SiHCl3* → SiCl3* + H*", "covered_by": "Si*, 18 in the cell, or 16.1 a nm²", "face": "CoSi₂(111)", "about": "Part of a network of reactions for the thermal atomic layer deposition of CoSi2 on itself. The slab was cut from the crystal at rev-vdW-DF2's lattice (a = 5.349 Å), and is 10.7 Å thick, with its lowest 50% of atoms held and Si outermost. In rev-vdW-DF2 it had the lowest surface energy of 18 endings of 9 low-index faces that aren't polar, each in its smallest cell, at chemical potentials midway between those of the film's equilibria with its two neighbouring solids. In rev-vdW-DF2's tests of this slab with Cl, CO and an adatom, a finer k-mesh than the energies' moved an energy of adsorption by up to 0.02 eV (1.6%), a wider cell (where the site was the same) by 0.01 eV (1.2%), and more held layers by 0.09 eV (7.5%), where the percentages are of those energies' mean size.", "method": "Plane-wave PAW DFT in our DFT code. rev-vdW-DF2 made the structures and vibrations, from starts that learned potentials proposed, and r²SCAN+rVV10, optB88-vdW and RPBE are single points on those structures. optB88-vdW is close kin to rev-vdW-DF2, so their agreement shows little. RPBE has no dispersion, so it binds large fragments too weakly, to the slab and to each other. A star marks what is adsorbed. Energies are electronic, with no zero-point energy unless they say so. PET-MAD ran with D3 dispersion. The slab is Co36Si72, with its lowest 54 atoms held, in a cell of 1.12 nm² by 32.5 Å, with a dipole correction. Its k-mesh is 2×2 shifted for structures and 3×3 shifted for energies, which are extrapolated from a Gaussian smearing of 0.2 eV. Each energy had a search for lower electronic states. rev-vdW-DF2's also tested for a magnet, and the other methods have spin only where it found one. In a bond or a structure the slab's atoms are marked (s) and the layer's (l), and z is from the slab's highest atom under the layer alone. Atoms count as bonded within 1.22 times the sum of their covalent radii plus 0.1 Å, and hollows of different stacking aren't told apart. Wavenumbers are with the slab held still, so by the reduced mass the stretch of a bond to one of its atoms is too low, by up to about half where that atom is much the lighter. The layer is held still too, so the stretch of a heavy atom's bond to one of its light atoms can be several times too low. The layer serves as the surface. Its atoms stay near their places in the lowest arrangement found in which all touch the slab, and none of the slab's moves by over about 1.8 Å. Each energy is taken against that layer alone. Whatever the equation names is added to the whole layer. Whether such a layer would form, or last at a process's temperature, isn't tested here. Each reactant and product is at its lowest found, in a cell of its own with the whole layer. But SiHCl3* was sought by landing the free molecule, so a lower form may lie behind a barrier. A path may pass through such a form, and the values still count from the given one.", "the_layer_alone_in_rev-vdW-DF2": {"copies_by_their_bonds": {"Si to 1 Si": 9, "Si to 1 Co and 3 Si": 9}, "contacts_of_bonding_length_between_copies": {"Si–Si": 27}}, "search": "The learned potential PET-MAD began 18 scans and 40 guesses with the bonds half made, and refined the lowest. DFT tried 3 of its lowest paths, and a lower one may exist. Moves between sites are taken to be faster than the step.", "known_errors": ["Against 15 barriers of small molecules on Ru, Rh, Ir and NiAl, derived from measurements (three are those of functionals that match molecular beams, one of them RPBE), the mean absolute error was 0.41 eV (46% of the mean size) in rev-vdW-DF2, 0.50 (55%) in r²SCAN+rVV10, 0.35 (39%) in optB88-vdW and 0.16 (18%) in RPBE. On average rev-vdW-DF2 put the 7 from the gas 0.56 eV (77%) too low, the 5 splittings on the surface 0.29 eV (31%) too low and the 3 recombinations 0.28 eV (22%) too high. In rev-vdW-DF2, 29 differences between them of over 0.2 eV (0.87 on average) were 58% off, and 86% had the right sign. So rev-vdW-DF2 missed our pass mark (0.2 eV and 25%, with differences under 50% off and 85% right in sign). RPBE met it. Trends between faces are barely tested. No measured case had a halogen, a precursor or a large ligand, or was on Mo or a silicide.", "That check is of clean faces. Among spectators only two values were checked, water's binding among O on Ru and CO's barrier to burning among O on Rh (with 0.44 of a layer, against the measured 0.5), and the mean absolute error was 0.18 eV (20% of the mean size) in rev-vdW-DF2, 0.33 (37%) in r²SCAN+rVV10, 0.18 (21%) in optB88-vdW and 0.27 (30%) in RPBE. These are too few for a pass.", "A lower arrangement may exist. A fragment that is no step's reactant has seldom had such a start.", "Of 161 random states and tops on covered faces, a search twice as long from another seed found one lower by over 0.1 eV for 29 (18%), by 1.12 eV at most, and only a higher one for 25. It found one for 1 of the 2 that had none.", "In 14 random cases with no spin in the narrower cells, VASP's r²SCAN+rVV10 gave the saddles' heights over their two ends within 0.008 eV of this program's on average (1.0% of their mean size), and 0.04 eV at worst."], "outcome": "The top is a saddle that was converged on DFT's forces, with a negative curvature along its mode. DFT relaxations from its two sides gave the structures before and after it. Those could stop at 0.05 eV/Å, so either may be a shelf and no true minimum.", "top_above_the_reactants_eV": {"covered": {"rev-vdW-DF2": 0.62, "r²SCAN+rVV10": 0.62, "optB88-vdW": 0.69, "RPBE": 0.84, "range": "0.22 eV, 32% of their mean size (0.07 eV without RPBE)"}, "clean": {"rev-vdW-DF2": 0.6, "r²SCAN+rVV10": 0.54, "optB88-vdW": 0.7, "RPBE": 0.72}}, "top_above_the_free_molecule_eV": {"covered": {"rev-vdW-DF2": 0.26, "r²SCAN+rVV10": 0.25, "optB88-vdW": 0.23, "RPBE": 1.06, "range": "0.83 eV, 184% of their mean size (0.03 eV without RPBE)", "signs": "agree"}, "clean": {"rev-vdW-DF2": 0.21, "r²SCAN+rVV10": 0.14, "optB88-vdW": 0.2, "RPBE": 0.95}}, "rise_of_the_top_from_the_clean_face_eV": {"rev-vdW-DF2": 0.04, "r²SCAN+rVV10": 0.12, "optB88-vdW": 0.03, "RPBE": 0.11, "range": "0.09 eV, of values near zero (0.09 eV without RPBE)", "signs": "too near zero to tell"}, "rates": {"about": "By transition-state theory, at kT/h over the highest in free energy of the top and the two sides, with no tunnelling, diffusion or count of equivalent paths. Where two fragments meet, a constant is per site, and is to be multiplied by both coverages. The adsorbate's atoms vibrate harmonically on a rigid slab, with imaginary modes and those under 50 cm⁻¹ raised to that, which understates the entropy of what is loosely bound. They leave out the layer's own vibrations and the entropy of its arrangements. The products apart have no energy here, so no rise to them is counted.", "°C": [200, 300, 400], "forward": {"rev-vdW-DF2_zero_point_change_to_the_top_eV": -0.11, "rev-vdW-DF2_prefactor_over_the_top_at_300_°C_per_s": "1.3e+12", "log10_rate_constant_per_s": {"rev-vdW-DF2": [6.6, 7.6, 8.3], "r²SCAN+rVV10": [6.6, 7.6, 8.3], "optB88-vdW": [5.8, 7.0, 7.8], "RPBE": [4.3, 5.7, 6.7], "range": [2.3, 1.9, 1.6], "range_without_RPBE": [0.8, 0.6, 0.5]}}, "from_the_gas": {"about": "Of an ideal gas that is trapped at every collision, and then either leaves or takes this step, on 15 sites a nm².", "collisions_per_site_and_s_at_10_Pa": [6900.0, 6300.0, 5800.0], "log10_chance_per_collision": {"rev-vdW-DF2": [-6.0, -5.5, -5.1], "r²SCAN+rVV10": [-6.0, -5.5, -5.0], "optB88-vdW": [-5.7, -5.2, -4.9], "RPBE": [-14.5, -12.5, -11.1], "range": [8.8, 7.3, 6.2], "range_without_RPBE": [0.3, 0.3, 0.2]}}}, "in_rev-vdW-DF2": {"apart": {"SiHCl3*": "no bond to the slab", "H*": "H to 1 Si"}, "along_the_path": {"before": {"eV_against_the_top_on_the_structures_mesh": -0.55, "parting_Si2–H3_Å": 1.48, "bonded": "no bond to the slab"}, "top": {"eV_against_the_top_on_the_structures_mesh": 0.0, "parting_Si2–H3_Å": 1.67, "bonded": "Si to 1 Si; H to 1 Si"}, "after": {"eV_against_the_top_on_the_structures_mesh": -1.4, "parting_Si2–H3_Å": 4.06, "bonded": "Si to 1 Si; H to 1 Si"}}, "at_the_top": {"bonds_to_the_slab_Å": {"Si2–Si(l)": [2.7], "H3–Si(l)": [1.82]}, "own_bonds_Å": {"Cl1–Si2": 2.07, "Si2–H3": 1.67, "Si2–Cl4": 2.09, "Si2–Cl5": 2.1}, "bader_charge_e": -0.35, "bader_charges_e": {"Cl1": -0.73, "Si2": 2.27, "H3": -0.46, "Cl4": -0.72, "Cl5": -0.72}, "work_function_eV": {"the_layer_alone": 5.13, "with_it": 5.56}, "wavenumbers_cm-1": "240i 23 31 43 74 108 135 170 192 287 470 484 519 754 1077", "structure_Å": "Cl1 0.00 0.00 5.72; Si2 0.17 -1.92 4.97; H3 1.40 -1.78 3.84; Cl4 1.51 -2.94 6.21; Cl5 -1.61 -2.94 5.44; Si(l) -1.00 -1.50 2.57; Si(l) 2.63 -1.50 2.54"}}, "notes": ["SiHCl3* is taken as it lands from the gas, with no full bond from its Si to the slab. A form with one may be much lower, and may be the one in which it lands on another face.", "In RPBE the reactant lies above the free molecule at this structure, so barriers and rates from that state mean little there."], "run_times": ["a search for a fragment's layers with the learned potential PET-MAD (134 atoms): 4,875 s on 16 vCPUs (AMD EPYC).", "anneals by molecular dynamics, and relaxations with a learned potential, and not DFT (126 atoms): 145 s on one shared H100.", "relaxations with a learned potential, and not DFT (126 atoms): 2 s on one shared H100.", "rev-vdW-DF2 relaxation of a slab in our DFT code, 2 runs (126 atoms): 55 to 87 s each on 16 vCPUs (AMD EPYC).", "rev-vdW-DF2 single point on a slab in our DFT code, with a search for lower electronic states, 4 runs (126 to 131 atoms): 41 to 496 s each on 16 vCPUs (AMD EPYC).", "a search for a fragment's poses with the learned potential PET-MAD (131 atoms): 709 s on 16 vCPUs (AMD EPYC).", "a search for a step's saddles with the learned potential PET-MAD (131 atoms): 2,336 s on 16 vCPUs (Intel Xeon).", "rev-vdW-DF2 search for a saddle and its ends in our DFT code, with the learned potential PET-MAD choosing the steps (131 atoms): 1,013 s on 16 vCPUs (AMD EPYC).", "r²SCAN+rVV10 single point on a slab in our DFT code, with a search for lower electronic states, 2 runs (126 to 131 atoms): 181 to 258 s each on 16 vCPUs (AMD EPYC).", "optB88-vdW single point on a slab in our DFT code, with a search for lower electronic states, 2 runs (126 to 131 atoms): 83 to 90 s each on 16 vCPUs (AMD EPYC).", "RPBE single point on a slab in our DFT code, with a search for lower electronic states, 2 runs (126 to 131 atoms): 48 to 68 s each on 16 vCPUs (AMD EPYC).", "rev-vdW-DF2 force constants of an adsorbate by finite differences in our DFT code (131 atoms): 581 s on 16 vCPUs (AMD EPYC)."]}